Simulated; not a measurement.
{"property": "energy of a planar fault", "host": "CdS", "host_structure": "wurtzite", "fault": "I1 stacking fault on (0 0 0 1)", "condition": "−3% of normal strain", "series": ["The I1 stacking fault on (0 0 0 1) in wurtzite CdS, by normal strain"], "definition": "The energy is the excess over the perfect crystal, for each unit of the fault's area. The strain lies along the normal, with the plane's lattice held. Every functional's energy is at r²SCAN's constant normal stress, and counts the work done against that, which is most of the strain's effect, so their agreement on it says little.", "method": "r²SCAN, with plane waves and PAW, in a periodic cell of 30 atoms with no vacuum, and one fault in its 49 Å. The stacking defines the structure, so none was searched for. The atoms and the cell relaxed along the normal, keeping the threefold symmetry. The plane waves faded out smoothly about a cutoff of 390 eV, with Gaussian smearing of 0.01 eV, and energies are taken to zero width. It was relaxed on 7×7×1 (generalised) k-points, and its energy is on 11×11×1 (generalised). The DFT code's search for lower electronic states ran on each final structure, and included magnetic ones. HSE06, PBEsol and LDA repeated it as single points on r²SCAN's structures, at 300, 300 and 300 eV. The structures were scaled by 0.991 for PBEsol and 0.979 for LDA, which brings the pure host to that functional's own volume. HSE06 took the coarser mesh, and its energies add r²SCAN's change from that to the finer one. TASK gave band edges alone. There is no spin–orbit coupling, and no vibration or temperature. Neighbours are listed out to 3.10 Å, or to 1.22 times the nearest one's distance if that is more.", "known_errors": "Against measured intrinsic, I2 and single Shockley faults in 20 semiconductors, the median error was 10% (6 mJ/m²) in r²SCAN, 11% in HSE06, 18% in PBEsol and 29% in LDA. r²SCAN missed by a factor of 1.7 to 4.6 in ZnO, where it was low, and in GaN, InN, BeO, ZnS and ZnSe, where it was high. Other stackings' energies weren't checked. Cells half as long again moved 14 faults' energies by 1.2 mJ/m² (0.5%) on average, and at most by 9 (2.5%). The effect of strain or of carriers hasn't been checked against measurements.", "fault_energy_mJ_per_m2": {"r2SCAN": 7.6, "HSE06": 7.8, "PBEsol": 4.9, "LDA": 2.8}, "agreement": "The methods agree on the sign. They span 5, or 87% of their mean size.", "band_edges": {"about": "These are one-electron levels of the repeated cell, with no exciton. Each shift is from the perfect crystal's edge, aligned by the atoms' potentials midway between faults, and a narrowing over the gap means that the bands overlap. r²SCAN looked for the edges at the crystal's valleys and along lines of the plane's zone, and the other functionals took its best k-points, which are in the cell's first two reciprocal vectors. A share is a level's within 6 Å of a fault's middle, where 27% of the atoms lie. A level that the fault binds weakly or repels depends on the faults' spacing, and on the field that their steps of potential leave between them. A shift away from the gap comes from the repetition, and a lone fault has none. Against 12 measured falls of an exciton's energy at stacking faults, HSE06's narrowing had a median error of 23% (0.03 eV). It was within 15% for six of seven faults in 4H-SiC and 78% too large for the (4,1) fault, and 31 to 52% too small in GaN, ZnO and GaAs. Other boundaries' levels weren't checked. Cells half as long again moved five narrowings by 0.02 eV (14%) on average, and more than doubled 3C-SiC's, which is polar.", "HSE06": {"perfect_gap_eV": 2.278, "narrowing_eV": 0.016, "last_filled_level": {"shift_eV": 0.006, "share_near_a_fault": 0.28, "k_in_the_plane": [0.0, 0.0]}, "first_empty_level": {"shift_eV": -0.01, "share_near_a_fault": 0.3, "k_in_the_plane": [0.0, 0.0]}}, "r2SCAN": {"perfect_gap_eV": 1.724, "narrowing_eV": 0.016, "last_filled_level": {"shift_eV": 0.006, "share_near_a_fault": 0.28, "k_in_the_plane": [0.0, 0.0]}, "first_empty_level": {"shift_eV": -0.01, "share_near_a_fault": 0.3, "k_in_the_plane": [0.0, 0.0]}}, "TASK": {"perfect_gap_eV": 2.85, "narrowing_eV": 0.021, "last_filled_level": {"shift_eV": 0.006, "share_near_a_fault": 0.29, "k_in_the_plane": [0.0, 0.0]}, "first_empty_level": {"shift_eV": -0.015, "share_near_a_fault": 0.33, "k_in_the_plane": [0.0, 0.0]}}, "agreement_on_the_narrowing": "The methods agree on the sign. They span 0.005, or 28% of their mean size."}, "rise_in_an_electron's_potential_energy_across_the_fault_towards_the_cation_face_eV": {"r2SCAN": -0.056, "HSE06": -0.058, "PBEsol": -0.049, "LDA": -0.044}, "at_the_fault_r2SCAN": {"energy_for_each_cell_of_the_plane_meV": 7.2, "area_of_that_cell_ang2": 15.02, "on_the_coarser_mesh_mJ_per_m2": 7.7, "expansion_along_the_normal_ang": 0.006, "layers_by_cubic_or_hexagonal_stacking": "hhhhhhhchhhhhhh", "nearest_inequivalent_atoms": [{"element": "S", "height_ang": -5.3, "stacking": "hexagonal", "neighbours_ang": "3 Cd at 2.520, 1 Cd at 2.525", "bader_charge_e": -0.94}, {"element": "Cd", "height_ang": -4.55, "stacking": "hexagonal", "neighbours_ang": "3 S at 2.520, 1 S at 2.525", "bader_charge_e": 0.94}, {"element": "S", "height_ang": -2.02, "stacking": "hexagonal", "neighbours_ang": "3 Cd at 2.519, 1 Cd at 2.525", "bader_charge_e": -0.94}, {"element": "Cd", "height_ang": -1.27, "stacking": "cubic", "neighbours_ang": "3 S at 2.519, 1 S at 2.526", "bader_charge_e": 0.94}, {"element": "S", "height_ang": 1.26, "stacking": "cubic", "neighbours_ang": "4 Cd at 2.523", "bader_charge_e": -0.94}, {"element": "Cd", "height_ang": 2.02, "stacking": "hexagonal", "neighbours_ang": "4 S at 2.523", "bader_charge_e": 0.94}, {"element": "S", "height_ang": 4.55, "stacking": "hexagonal", "neighbours_ang": "3 Cd at 2.520, 1 Cd at 2.525", "bader_charge_e": -0.94}, {"element": "Cd", "height_ang": 5.3, "stacking": "hexagonal", "neighbours_ang": "3 S at 2.520, 1 S at 2.525", "bader_charge_e": 0.94}]}, "perfect_crystal_r2SCAN": {"space_group": "P6_3mc (186)", "unstrained_cell_to_which_the_indices_refer": {"a_ang": 4.164, "b_ang": 4.164, "c_ang": 6.765, "alpha": 90.0, "beta": 90.0, "gamma": 120.0}, "bulk_modulus_at_fixed_shape_and_sites_GPa": 60, "unstrained_gap_eV": 1.64, "stress_xx_yy_zz_GPa_tension_positive": [-1.5, -1.5, -2.8], "atoms": [{"element": "S", "neighbours_ang": "3 Cd at 2.520, 1 Cd at 2.525", "bader_charge_e": -0.94}, {"element": "Cd", "neighbours_ang": "3 S at 2.520, 1 S at 2.525", "bader_charge_e": 0.94}]}, "structure_r2SCAN": {"space_group": "R3m (160)", "cell_ang": [[4.164, 0.0, 0.0], [2.082, 3.606, 0.0], [-2.082, 1.202, 49.222]], "atoms_ang": ["Cd 0.000 0.000 -0.002", "S 2.082 3.606 2.522", "Cd 2.082 1.202 3.279", "S 2.082 1.202 5.804", "Cd 2.082 3.606 6.560", "S 2.082 3.606 9.085", "Cd 2.082 1.202 9.841", "S 2.082 1.202 12.366", "Cd 2.082 3.606 13.123", "S 2.082 3.606 15.648", "Cd 2.082 1.202 16.404", "S 2.082 1.202 18.929", "Cd 2.082 3.606 19.685", "S 2.082 3.606 22.211", "Cd 2.082 1.202 22.964", "S 2.082 1.202 25.490", "Cd 0.000 2.404 26.252", "S 0.000 2.404 28.776", "Cd 2.082 1.202 29.532", "S 2.082 1.202 32.057", "Cd 0.000 2.404 32.813", "S 0.000 2.404 35.338", "Cd 2.082 1.202 36.095", "S 2.082 1.202 38.620", "Cd 0.000 2.404 39.376", "S 0.000 2.404 41.901", "Cd 2.082 1.202 42.657", "S 2.082 1.202 45.182", "Cd 0.000 2.404 45.939", "S 0.000 2.404 48.463"]}, "run_times": ["r²SCAN relaxation of the perfect crystal, in the DFT code (4 atoms): 13 s on 8 vCPUs (AMD EPYC).", "r²SCAN relaxation of a fault, with single points of it and of the perfect crystal, in the DFT code (30 atoms): 324 s on 16 vCPUs (Intel Xeon).", "HSE06 single points on r²SCAN's structures, in the DFT code (32 atoms): 878 s on 16 vCPUs (Intel Xeon 6975P-C).", "PBEsol search for the perfect crystal's volume, in the DFT code (4 atoms): 5 s on 8 vCPUs (AMD EPYC).", "PBEsol single points on r²SCAN's structures, in the DFT code (30 atoms): 54 s on 16 vCPUs (AMD EPYC 9755).", "LDA search for the perfect crystal's volume, in the DFT code (4 atoms): 4 s on 8 vCPUs (AMD EPYC).", "LDA single points on r²SCAN's structures, in the DFT code (30 atoms): 52 s on 16 vCPUs (Intel Xeon 6975P-C).", "TASK single points on r²SCAN's structures, in the DFT code (30 atoms): 194 s on 16 vCPUs (AMD EPYC 9755)."]}